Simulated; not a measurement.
{"formula": "Ra2Cu2PuSe5", "space_group": "C2/m", "property": "refractive index and optical absorption", "method": {"name": "r²SCAN+rVV10 by independent particles, moved to HSE06's gap, without excitons, local fields, phonons or spin–orbit coupling", "program": "dft", "known_error": "We have no test on magnets, and in our tests on 54 other crystals with direct gaps over 1.2 eV, it missed the refractive index measured below the gap by 3% on average."}, "notes": ["In a magnet one shift for all transitions is crude, and those within an ion's own shell, which colour many such crystals, are missing. Its magnetic order, with its orbitals, has less symmetry than the given structure, and so adds to any difference between polarisations. Domains, or warmth, would average that part out. With Pu, spin–orbit coupling could lower the edge by anything from almost nothing to about 1.2 eV, and no value from this spectrum is corrected for that. If p, d or f levels of Pu form a band edge, spin–orbit coupling mixes them, which can brighten a weak or forbidden transition, though not one that parity forbids, and can shrink the spread between polarisations. r²SCAN+rVV10 misplaces the f levels of Pu, so the transitions from or to them are unreliable.", "Spin–orbit coupling, which is left out, splits a partly filled f shell, and may change the gap and this spectrum markedly.", "The onsets share the error of HSE06's gap. We have no test on such magnets, and in our tests on four magnetic dioxides of actinides HSE06 missed the measured gap by 0.3 eV on average.", "The remaining notes are on the crystal's structure and ground state.", "Nearly all the compounds of Ra from which the hull is built are copies of like elements' compounds, so a missing competing phase is likelier than usual.", "A partly filled 5f shell has several states in r²SCAN, and a calculation can end in one that is up to 0.1 eV per atom above the lowest, with another gap and another ranking of the magnetic orders.", "r²SCAN puts the filled 5f levels of plutonium too high and the empty ones too low, so the real gap may be much wider than r²SCAN's.", "The ground state's band edges weren't searched for again with spin–orbit coupling, so its gap with that may be too wide. The ground state's two gaps alone don't show whether spin–orbit coupling has inverted the bands.", "r²SCAN+rVV10 can choose the wrong magnetic order, or give one to a crystal that really has none."], "caution": "Some of these results are doubtful; see the notes after them.", "values": {"refractive_index_at_long_wavelengths": 3.48, "electronic_permittivity": 12.1, "refractive_index_at_589_nm": 2.63, "refractive_index_at_589_nm_by_polarisation": {"nearly perpendicular to the ab plane": 2.42, "at 34° from a": 2.68, "at 34° from b": 2.78}, "birefringence_at_long_wavelengths": 1.063, "birefringence_at_589_nm": 0.36, "abbe_number": null, "onset_of_direct_absorption_at_1_per_μm_eV": 0.37, "onset_above_band_gap_eV": 0.13, "onset_of_direct_absorption_at_10_per_μm_eV": 0.8, "direct_absorption_at_589_nm_per_μm": 7.8, "efficiency_of_an_ideal_solar_cell_0.5_μm_thick_by_direct_absorption_percent": 2.6}, "structure": {"cell": {"a": 14.336, "b": 4.268, "c": 9.738, "beta": 115.6}, "sites": [["Ra", "4i", 0.1775, 0, 0.702], ["Cu", "4i", 0.4503, 0, 0.7092], ["Pu", "2a", 0, 0, 0], ["Se", "2d", 0, 0.5, 0.5], ["Se", "4i", 0.1417, 0, 0.31], ["Se", "4i", 0.3872, 0, 0.0612]], "relaxed_in": "r²SCAN+rVV10", "starting_structure": "a guess, made by putting other elements into another crystal's structure, with its cell estimated from like compounds, by learned potentials and a fit to DFT's volumes"}, "ground_state": {"method": "r²SCAN+rVV10", "program": "dft", "energy_above_hull_meV_per_atom": 0, "magnetic_order": "antiferromagnetic"}, "notes_on_the_results": {"notes": ["Every transition is moved up by 0.14 eV, which makes the least direct gap 0.31 eV, as in HSE06. The band gap in HSE06 is 0.24 eV, and without phonons nothing is absorbed between the two.", "The transition across r²SCAN+rVV10's least direct gap is forbidden or nearly so: its Kane energy 2|p|²/m is under 0.01 eV. The first transition at that point whose mean Kane energy is 1 eV or more lies 2.94 eV higher.", "Some polarisation reaches 1 per μm at 0.34 eV, and at 0.57 eV all of them do, a spread of 0.23 eV. The first polarisation lies at 36° from b and the last nearly perpendicular to the bc plane, 75° apart.", "Up to 7 eV, the mean ε₂, smoothed by 0.1 eV, has peaks of 8.0 at 0.8 eV, 2.3 at 1.9 eV, 6.3 at 3.6 eV and 7.0 at 4.7 eV.", "Light of 589 nm lies above the direct gap, so the index there is the real part of a complex one, which we haven't tested and which can change fast with the wavelength. The mean index rises by 0.1551 from 656 to 486 nm, for an Abbe number of 10.5, which doesn't count, since the crystal absorbs at or near those wavelengths.", "Sunlight (AM1.5G) offers 69.0 mA/cm² above the band gap of 0.24 eV, of which a film 500 nm thick on a mirror, with no reflection at its front, absorbs 67.5 by direct transitions. With only the radiative loss of a perfect absorber with that gap, a film's efficiency would be 2.6%.", "The remaining notes are on the crystal's structure and ground state.", "The ground state's moments on plutonium are the spins alone, without the orbital moments that spin–orbit coupling brings. The real moments on plutonium, and their order, may be quite different, or they may vanish.", "In its magnetic order, a distortion shifts atoms by up to 0.01 Å, which is averaged out in the structure that is given."]}, "run_times": {"this_property": ["HSE06 single point with band energies, 3 runs (20 atoms, 12 k-points, spin-polarised): from 19 min to 34 min (both of those: bands at 3 k-points) on 32 vCPUs (Intel Xeon), summing to 81 min.", "PBEsol+U single point, 2 runs (20 atoms, 6 k-points, spin-polarised): 70 s to 3.0 min each on 4 vCPUs (Intel Xeon).", "PBEsol+U search for the lowest filling of the orbitals (20 atoms, 6 k-points, spin-polarised, light settings): 13 min on 4 vCPUs (Intel Xeon).", "r²SCAN+rVV10 single point with independent-particle optics, 2 runs (20 atoms, 200 k-points, spin-polarised): 17 min (1 k-point for the optics, 70 empty bands) and 3.7 h (141 empty bands, k·p interpolation between the k-points) on 16 vCPUs (Intel Xeon).", "Together these used 109 vCPU-hours."]}}